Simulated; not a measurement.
{"formula": "Na3InPa2Te6", "space_group": "C2/m", "property": "electric field gradients and quadrupole couplings", "method": {"name": "r²SCAN+rVV10", "program": "dft", "known_error": "In our tests on 74 crystals, none a known magnet or with a U, 83 quadrupole couplings lay typically 10% from the measured ones, but small ones can be far off, and in four salts with nearly degenerate d orbitals Fe's Mössbauer splittings were mostly 1.6 to 3 times too large."}, "notes": ["The gradients are for atoms at rest. Vzz is the tensor's principal value of largest size. A coupling is the size of eQVzz/h, for the isotope's tabulated quadrupole moment Q (Stone, IAEA, INDC(NDS)-0833, 2021). A site's number counts its element's sites in the structure's order.", "Spin–orbit coupling is left out, which can move the gradients at and beside In, Pa and Te. In our tests it moved some heavy elements' by next to nothing, and Bi's in Bi₂Se₃ by over half.", "The gradients are those of the magnetic state, whose order, uneven filling of the orbitals or slight distortion can give a site a gradient or an asymmetry that the structure's symmetry forbids. Where it makes a site's atoms differ, the largest is given. An NQR line leaves out the hyperfine field of that order, which would split it.", "The remaining notes are on the crystal's structure and ground state.", "Few compounds of Pa have been made, so a missing competing phase is likelier than usual.", "A partly filled 5f shell has several states in r²SCAN, and a calculation can end in one that is up to 0.1 eV per atom above the lowest, with another gap and another ranking of the magnetic orders.", "r²SCAN+rVV10 can choose the wrong magnetic order, or give one to a crystal that really has none."], "caution": "The crystal's structure or ground state is in some doubt; see the notes after the results.", "values": {"sites": {"Na1": {"Vzz_1e21_V_per_m2": 0.65, "asymmetry": 0.02, "isotope": "23Na", "quadrupole_coupling_size_MHz": 1.64, "highest_NQR_line_MHz": 0.82}, "Na2": {"Vzz_1e21_V_per_m2": -0.45, "asymmetry": 0.22, "isotope": "23Na", "quadrupole_coupling_size_MHz": 1.14, "highest_NQR_line_MHz": 0.576}, "In": {"Vzz_1e21_V_per_m2": 3.16, "asymmetry": 0.1, "Vzz_axis": "towards a neighbouring Te", "isotope": "115In", "quadrupole_coupling_size_MHz": 59.0, "highest_NQR_line_MHz": 9.82}, "Pa": {"Vzz_1e21_V_per_m2": null}, "Te1": {"Vzz_1e21_V_per_m2": -1.71, "asymmetry": 0.23}, "Te2": {"Vzz_1e21_V_per_m2": 5.49, "asymmetry": 0.37}, "Te3": {"Vzz_1e21_V_per_m2": -10.8, "asymmetry": 0.42}}}, "structure": {"cell": {"a": 19.422, "b": 4.507, "c": 9.175, "beta": 100.15}, "sites": [["Na", "2a", 0, 0, 0], ["Na", "4i", 0.3444, 0, 0.6574], ["In", "2c", 0, 0, 0.5], ["Pa", "4i", 0.3364, 0, 0.1648], ["Te", "4i", 0.1703, 0, 0.079], ["Te", "4i", 0.1732, 0, 0.6088], ["Te", "4i", 0.4901, 0, 0.2376]], "relaxed_in": "r²SCAN+rVV10", "starting_structure": "a calculated one from the Alexandria database"}, "ground_state": {"method": "r²SCAN+rVV10", "program": "dft", "energy_above_hull_meV_per_atom": 56, "magnetic_order": "antiferromagnetic"}, "notes_on_the_results": {"notes": ["In 10²¹ V/m², Vzz comes out as −10.6 (asymmetry 0.49) at Pa. That isn't given as a value, since the f shell may be partly filled, and this calculation can't be relied on for which of its orbitals are filled.", "By Löwdin's projections, In's p orbital along the axis of Vzz holds 0.40 electrons, and the two across it 0.44 each on average. These counts move charge from anions to cations, so they compare only between sites with like neighbours, and to about 0.03 electron. In our tests an imbalance of under 0.2 electron followed the gradient poorly.", "The remaining notes are on the crystal's structure and ground state.", "The ground state's moments on protactinium are the spins alone, without the orbital moments that spin–orbit coupling brings. The real moments on protactinium, and their order, may be quite different, or they may vanish.", "The ground state's band edges weren't searched for again with spin–orbit coupling, so its gap with that may be too wide.", "In r²SCAN+rVV10, a gap as narrow as this crystal's is often half the real one, or less."]}, "run_times": {"this_property": ["r²SCAN+rVV10 single point with electric field gradients, with its SCF unconverged (24 atoms, 60 k-points, spin-polarised): 18 min on 16 vCPUs (Intel Xeon).", "r²SCAN+rVV10 single point with electric field gradients (24 atoms, 60 k-points, spin-polarised): 25 min on 32 vCPUs (Intel Xeon).", "r²SCAN+rVV10 single point, with its SCF unconverged (24 atoms, 60 k-points, spin-polarised): 15 min on 16 vCPUs (Intel Xeon).", "r²SCAN+rVV10 single point (24 atoms, 60 k-points, spin-polarised): 26 min on 32 vCPUs (Intel Xeon).", "Together these used 36 vCPU-hours."]}}